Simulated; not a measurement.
{"series": "AlCl3* → AlCl2* + Cl* on θ-CuAl₂(001)", "what_changes": "the layer that covers the face", "about": "These values are gathered from the members' own records, and the series may have further members that aren't given here. A pair of members is compared in the methods that have both. The methods disagree on it if two put it in opposite orders, each by more than any stated margin, and it's otherwise too close to tell if one is within that margin. Signs are counted likewise. A percentage is null where the mean size is within the margin. Agreement between methods doesn't show that they're right.", "quantities": [{"quantity": "the top above the free molecule, in eV", "methods_and_checks": ["Plane-wave PAW DFT. rev-vdW-DF2 made the structures and vibrations, from starts that learned potentials proposed, and r²SCAN+rVV10, optB88-vdW and RPBE are single points on those structures. optB88-vdW is close kin to rev-vdW-DF2, so their agreement shows little. RPBE has no dispersion, so it binds large fragments too weakly, to the slab and to each other. A star marks what is adsorbed. Energies are electronic, with no zero-point energy unless they say so. PET-MAD ran with D3 dispersion. A covered cell keeps its whole layer, and no barrier to getting through that is counted. Against 15 barriers of small molecules on Ru, Rh, Ir and NiAl, derived from measurements (three are those of functionals that match molecular beams, one of them RPBE), the mean absolute error was 0.41 eV (46% of the mean size) in rev-vdW-DF2, 0.50 (55%) in r²SCAN+rVV10, 0.35 (39%) in optB88-vdW and 0.16 (18%) in RPBE. On average rev-vdW-DF2 put the 7 from the gas 0.56 eV (77%) too low, the 5 splittings on the surface 0.29 eV (31%) too low and the 3 recombinations 0.28 eV (22%) too high. In rev-vdW-DF2, 29 differences between them of over 0.2 eV (0.87 on average) were 58% off, and 86% had the right sign. So rev-vdW-DF2 missed our pass mark (0.2 eV and 25%, with differences under 50% off and 85% right in sign). RPBE met it. Trends between faces are barely tested. No measured case had a halogen, a precursor or a large ligand, or was on Mo or a silicide. That check is of clean faces. Among spectators only two values were checked, water's binding among O on Ru and CO's barrier to burning among O on Rh (with 0.44 of a layer, against the measured 0.5), and the mean absolute error was 0.18 eV (20% of the mean size) in rev-vdW-DF2, 0.33 (37%) in r²SCAN+rVV10, 0.18 (21%) in optB88-vdW and 0.27 (30%) in RPBE. These are too few for a pass."], "members": [{"member": "none", "rev-vdW-DF2": -1.55, "r²SCAN+rVV10": -1.47, "optB88-vdW": -1.64, "RPBE": -0.87}, {"member": "iPr-amd*, 2 in the cell, or 1.1 a nm² (iPr-amd is N,N'-diisopropylacetamidinate, C8H17N2)", "rev-vdW-DF2": -1.75, "r²SCAN+rVV10": -1.67, "optB88-vdW": -1.9, "RPBE": -0.59}, {"member": "Me-amd*, 4 in the cell, or 2.2 a nm² (Me-amd is N,N'-dimethylacetamidinate, C4H9N2)", "note": "Its own record lists doubts. ", "rev-vdW-DF2": -2.19, "r²SCAN+rVV10": -2.2, "optB88-vdW": -2.38, "RPBE": -0.54}, {"member": "acac*, 4 in the cell, or 2.2 a nm² (acac is acetylacetonate, C5H7O2)", "note": "Its own record lists doubts. ", "r²SCAN+rVV10": -1.43, "optB88-vdW": -1.53, "RPBE": 0.04}, {"member": "dmap*, 4 in the cell, or 2.2 a nm² (dmap is 1-dimethylamino-2-propoxide, C5H12NO)", "note": "Its own record lists doubts. ", "rev-vdW-DF2": -1.45, "r²SCAN+rVV10": -1.63, "optB88-vdW": -1.61, "RPBE": 0.38}, {"member": "hfac*, 4 in the cell, or 2.2 a nm² (hfac is hexafluoroacetylacetonate, C5HO2F6)", "note": "Its own record lists doubts.", "rev-vdW-DF2": -0.82, "r²SCAN+rVV10": -0.91, "optB88-vdW": -1.09, "RPBE": 0.89}, {"member": "(Cp)*, 7 in the cell, or 3.8 a nm² (Cp is cyclopentadienyl, C5H5)", "note": "On the lowest proposed path DFT couldn't converge this step's saddle, so the barrier is only an estimate, which may be too high or too low. Its own record lists doubts. ", "rev-vdW-DF2": 0.13, "r²SCAN+rVV10": 0.09, "optB88-vdW": 0.08, "RPBE": 1.68}, {"member": "I*, 10 in the cell, or 6.8 a nm²", "note": "Its own record lists doubts. ", "rev-vdW-DF2": 0.26, "r²SCAN+rVV10": 0.34, "optB88-vdW": 0.24, "RPBE": 1.85}, {"member": "Al*, 23 in the cell, or 15.7 a nm²", "note": "Its own record lists doubts.", "rev-vdW-DF2": -1.43, "r²SCAN+rVV10": -1.53, "optB88-vdW": -1.46, "RPBE": -0.75}, {"member": "Cu*, 32 in the cell, or 21.9 a nm²", "note": "The saddle's mode hardly changes the reacting Al–Cl distance, so it's mainly another motion, such as a turn, a slide or an approach to the slab. Its own record lists doubts. ", "r²SCAN+rVV10": -2.92, "optB88-vdW": -1.5, "RPBE": -0.05}]}]}